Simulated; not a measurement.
{"formula": "RuB", "space_group": "P-6m2", "property": "surface energy and work function", "of": {"face": "(1 0 -1 1)", "terminations": ["half a plane of B, with Ru at 0.31 Å beneath it as cut", "half a plane of B, with Ru at 1.56 Å beneath it as cut"]}, "method": {"name": "r²SCAN on a slab", "program": "dft", "known_error": "In our r²SCAN tests, work functions were 0.2 eV too low on average and up to 0.7 (37 faces of 16 crystals), and five elements' mean surface energies within 21% of measurement; compounds' are untested."}, "notes": ["The surface stress is rough: in our test on one face of a metal, it went from 0.8 to 1.9 N/m with the mesh and the thickness.", "The cut leaves half of one plane on each side, and a face that ends in a whole plane can have very different values.", "The slab's two sides differ, so its energy and stress are their means, and any pair of numbers is in the order of the terminations.", "The slab is bare and stoichiometric. A learned potential (PET-OMat) chose its cut and starting positions, from which r²SCAN relaxed it, with its middle held. A reconstruction may have been missed, and no other thickness was tried."], "caution": "Some of these results are doubtful; see the notes after them.", "structure": {"cell": {"a": 2.857, "c": 2.845}, "sites": [["Ru", "1a", 0, 0, 0], ["B", "1d", "1/3", "2/3", 0.5]], "relaxed_in": "r²SCAN", "starting_structure": "a calculated one from the Materials Cloud three-dimensional crystals database, as copied in the data set Massive Atomic Diversity", "slab": {"atoms": 32, "thickness_A": 14.9, "surface_cell": {"a": 4.03, "b": 5.71, "gamma": 69.4}}}, "values": {"mean_surface_energy_J_per_m2": 3.0, "work_function_eV": [4.85, 5.03], "mean_tensile_surface_stress_averaged_over_directions_N_per_m": 2.8, "outer_atoms_move_out_from_slab_middle_A": [{"B": -0.11}, {"B": -1.15}]}, "ground_state": {"method": "r²SCAN", "program": "dft", "energy_above_hull_meV_per_atom": 0, "magnetic_order": "none"}, "notes_on_the_results": {"notes": ["Relaxing forms new B–B bonds of 1.69 Å.", "It moves B atoms by up to 1.6 Å, so the values are of a face that has rearranged, and may no longer end as it was cut.", "The cut breaks 37.1 Ru–B (2.18 Å) and 27.9 Ru–Ru (2.84 to 2.86 Å) bonds per nm², for the two new faces together.", "Another cut of this face gives 3.05 J/m², as the mean of its two sides."]}, "run_times": {"this_property": ["The learned potential PET-OMat, screening and relaxations of candidate slabs, 4 runs (at most 112 atoms): from 18 s (1 face) to 1.8 min (12 faces) on 16 vCPUs (AMD EPYC), summing to 3.0 min.", "r²SCAN relaxation in a fixed cell, 5 runs (cell with vacuum): from 18 s (12 atoms, 169 k-points, 4 steps) to 3.5 min (32 atoms, 63 k-points, 7 steps) on 16 vCPUs, summing to 8.0 min.", "r²SCAN single point, 7 runs: from 5 s (2 atoms, 8,303 k-points) to 95 s (4 atoms, 4,900 k-points) on 4 vCPUs (AMD EPYC), summing to 5.2 min.", "r²SCAN single point, 3 runs (cell with vacuum): from 28 s (24 atoms, 209 k-points) to 1.8 min (32 atoms, 140 k-points) on 16 vCPUs, summing to 4.0 min.", "Together these used 4.4 vCPU-hours.", "These runs were for 5 cuts of its faces together."]}}